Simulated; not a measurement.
{"formula": "GaC4N2H4I3", "space_group": "P-1", "property": "electric field gradients and quadrupole couplings", "method": {"name": "r²SCAN+rVV10", "program": "dft", "known_error": "In our tests on 74 crystals, 83 quadrupole couplings of various elements lay typically 10% from the measured ones, and within 25% four times in five, though small ones can be far off."}, "notes": ["The gradients are for atoms at rest. Vzz is the tensor's principal value of largest size. A coupling is the size of eQVzz/h, for the isotope's tabulated quadrupole moment Q (Stone, IAEA, INDC(NDS)-0833, 2021). A site's number counts its element's sites in the structure's order.", "Spin–orbit coupling is left out, which can move the gradients at and beside I. In our tests it moved some heavy elements' by next to nothing, and Bi's in Bi₂Se₃ by over half.", "Our tests had no ²H, and no ¹⁴N in a molecule. Where water or a CH₃, NH₃ or NH₄ group turns, a measured coupling is an average, and can be far smaller.", "The remaining notes are on the crystal's structure and ground state.", "In a crystal of molecules, the gap in r²SCAN+rVV10 was typically 35 to 45% narrower than by G₀W₀ in our tests.", "With spin–orbit coupling a gap in r²SCAN+rVV10 is usually too narrow, so it needn't be nearer the real one than the gap without."], "caution": "Some of these results are doubtful; see the notes after them.", "structure": {"cell": {"a": 7.137, "b": 9.319, "c": 9.395, "alpha": 60.92, "beta": 79.47, "gamma": 87.8}, "sites": [["Ga", "2i", 0.1396, 0.3279, 0.3415], ["C", "2i", 0.092, 0.6634, 0.088], ["C", "2i", 0.123, 0.8328, 0.9957], ["C", "2i", 0.2984, 0.6575, 0.2521], ["C", "2i", 0.3248, 0.8275, 0.1589], ["N", "2i", 0.181, 0.5768, 0.2154], ["N", "2i", 0.2388, 0.9154, 0.0305], ["H", "2i", -0.006, 0.597, 0.0619], ["H", "2i", 0.0514, 0.9021, 0.8919], ["H", "2i", 0.3691, 0.5858, 0.356], ["H", "2i", 0.4183, 0.893, 0.1896], ["I", "2i", 0.2106, 0.7289, 0.6337], ["I", "2i", 0.2382, 0.239, 0.6155], ["I", "2i", 0.3458, 0.2466, 0.1461]], "relaxed_in": "r²SCAN+rVV10", "starting_structure": "a measured one from the Crystallography Open Database"}, "values": {"sites": {"Ga": {"Vzz_1e21_V_per_m2": 2.79, "asymmetry": 0.11, "isotope": "69Ga", "quadrupole_coupling_size_MHz": 11.5, "highest_NQR_line_MHz": 5.77}, "C1": {"Vzz_1e21_V_per_m2": -3.04, "asymmetry": 0.98}, "C2": {"Vzz_1e21_V_per_m2": 3.42, "asymmetry": 0.61}, "C3": {"Vzz_1e21_V_per_m2": -3.11, "asymmetry": 0.96}, "C4": {"Vzz_1e21_V_per_m2": 3.35, "asymmetry": 0.6}, "N1": {"Vzz_1e21_V_per_m2": -4.74, "asymmetry": 0.24, "isotope": "14N", "quadrupole_coupling_size_MHz": 2.34, "highest_NQR_line_MHz": 1.9}, "N2": {"Vzz_1e21_V_per_m2": -10.9, "asymmetry": 0.52, "isotope": "14N", "quadrupole_coupling_size_MHz": 5.39, "highest_NQR_line_MHz": 4.74}, "H1": {"Vzz_1e21_V_per_m2": 2.77, "asymmetry": 0.08, "isotope": "2H", "quadrupole_coupling_size_MHz": 0.191, "highest_NQR_line_MHz": 0.148}, "H2": {"Vzz_1e21_V_per_m2": 2.76, "asymmetry": 0.07, "isotope": "2H", "quadrupole_coupling_size_MHz": 0.19, "highest_NQR_line_MHz": 0.146}, "H3": {"Vzz_1e21_V_per_m2": 2.74, "asymmetry": 0.08, "isotope": "2H", "quadrupole_coupling_size_MHz": 0.19, "highest_NQR_line_MHz": 0.146}, "H4": {"Vzz_1e21_V_per_m2": 2.76, "asymmetry": 0.08, "isotope": "2H", "quadrupole_coupling_size_MHz": 0.19, "highest_NQR_line_MHz": 0.147}, "I1": {"Vzz_1e21_V_per_m2": 62.5, "asymmetry": 0.03, "Vzz_axis": "towards a neighbouring Ga", "isotope": "127I", "quadrupole_coupling_size_MHz": 1040, "highest_NQR_line_MHz": 312}, "I2": {"Vzz_1e21_V_per_m2": 61.8, "asymmetry": 0.02, "Vzz_axis": "towards a neighbouring Ga", "isotope": "127I", "quadrupole_coupling_size_MHz": 1029, "highest_NQR_line_MHz": 309}, "I3": {"Vzz_1e21_V_per_m2": 61.5, "asymmetry": 0.05, "Vzz_axis": "towards a neighbouring Ga", "isotope": "127I", "quadrupole_coupling_size_MHz": 1023, "highest_NQR_line_MHz": 307}}}, "ground_state": {"method": "r²SCAN+rVV10", "program": "dft", "energy_above_hull_meV_per_atom": 204, "magnetic_order": "none"}, "notes_on_the_results": {"notes": ["By Löwdin's projections, I1's p orbital along the axis of Vzz holds 1.45 electrons, and the two across it 1.90 each on average; I2's p orbital along the axis of Vzz holds 1.46 electrons, and the two across it 1.91 each on average; I3's p orbital along the axis of Vzz holds 1.47 electrons, and the two across it 1.91 each on average. These counts move charge from anions to cations, so they compare only between sites with like neighbours, and to about 0.03 electron. In our tests such counts followed large changes of a gradient, but not always those of about 10%.", "Where the asymmetry is near 1, Vzz's sign and axis say little."]}, "run_times": {"this_property": ["r²SCAN+rVV10 single point with electric field gradients (28 atoms, 80 k-points): 18 s on 16 vCPUs (AMD EPYC).", "r²SCAN+rVV10 single point (28 atoms, 80 k-points): 35 s on 16 vCPUs (Intel Xeon).", "Together these used 14 vCPU-minutes."]}}